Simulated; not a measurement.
{"formula": "Ba2Sr5Ca5", "space_group": "C2/m", "property": "Bader charges", "method": {"name": "r²SCAN, with Bader's analysis of the density", "program": "our DFT code", "known_error": "In our tests on over 100 crystals, our DFT code's and VASP's mean charges of an element differed by 0.01 e in the median, and by about 0.3 e at most, in perchlorates, where our DFT code's match a calculation with all the electrons."}, "notes": ["Sites are numbered by element in the order of the structure's list, and are given only where an element's atoms differ by 0.05 e or more.", "A Bader charge is not an oxidation state: in a salt it's usually smaller, and in an alloy it also counts how the atoms share the space.", "Our own script averages the atoms' charges, and gives any maximum of the density on a bond between two like atoms of a non-metal or metalloid to those atoms.", "Electrons between the atoms, as in an electride, count as an atom's unless the density has a maximum there."], "values": {"mean_charges_e": {"Ba": 0.53, "Sr": 0.6, "Ca": -0.81}, "charges_of_unlike_sites_e": {"Sr1": 0.68, "Sr2": 0.61, "Sr3": 0.55, "Ca1": -0.95, "Ca2": -0.86, "Ca3": -0.7}, "mean_basin_volumes_Å3": {"Ba": 47.9, "Sr": 40.4, "Ca": 65.9}}, "structure": {"cell": {"a": 17.803, "b": 5.89, "c": 13.355, "beta": 116.37}, "sites": [["Ba", "4i", 0.1628, 0, 0.4972], ["Sr", "2a", 0, 0, 0], ["Sr", "4i", 0.0845, 0, 0.7593], ["Sr", "4i", 0.2468, 0, 0.2376], ["Ca", "2d", 0, 0.5, 0.5], ["Ca", "4i", 0.3323, 0, 0.9983], ["Ca", "4i", 0.4224, 0, 0.7618]], "relaxed_in": "r²SCAN", "starting_structure": "a calculated one from the Alexandria database"}, "ground_state": {"method": "r²SCAN", "program": "our DFT code", "energy_above_hull_meV_per_atom": 42, "magnetic_order": "none"}, "run_times": {"this_property": ["Our DFT code, r²SCAN single point with Bader charges (12 atoms, 144 k-points): 22 s on 16 vCPUs (AMD EPYC)."]}}